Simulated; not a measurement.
{"material": "amorphous SiO₂/largely crystalline HfO₂ with an oxide layer of 50% Ca and 50% Y", "family": "dipole layers between amorphous silica and largely crystalline hafnia", "design": {"dopant": "Ca", "codopant": "Y", "share": 50}, "added_cations_1e14_per_cm2": {"Ca": 3.63, "Y": 3.63}, "method": "Learned potentials made this structure. NEP89 quenched the two films, and PET-MAD relaxed them, and then, with every mass set to 25 u, melted the middle of the stack at 5000 K, held it at 3200 K for 4.5 ps, cooled it to 1400 K in 9 ps and then to 100 K, and relaxed it. r²SCAN at 500 eV (PAW, Γ point, dipole correction) then relaxed it for up to 12 steps, towards 0.12 eV/Å. Atoms tagged 0 stayed where the potentials put them, and those tagged 2 moved as one body. The undoped stacks' and crystalline oxides' values were calculated beforehand in the DFT code, with the same PAW files. A threshold shift is the vacuum step of a blank, which is the same stack with a layer of HfO₂, less this stack's.", "check_against_measurements": "This method missed its check: for six elements, differences between mean shifts were 0.32 V off, where 0.25 was allowed and predicting no change gives 0.44. That supports a large change's direction, and not its size. The other quantities are unchecked. No measured shift was compared for Ca. Measured with Y alone, in other stacks: −0.14 V for 0.1 nm of its oxide, and −0.22 V for 0.7 nm (Zheng et al., IEEE Transactions on Electron Devices, 2022).", "limits": "There is no silicon channel, gate metal or fixed charge, and the layer was put at the interface by hand. The potentials have no explicit long-range electrostatics. PET-MAD's energies favour large dipoles more than r²SCAN's do, so it probably exaggerates differences between layers. The slab's free faces can set its gap. The melt's height is fixed by an assumed volume for each oxide, which the added thickness mostly repeats.", "note": "This is one small glass. Its step scatters from glass to glass by 0.6 to 1.2 V, depending on the layer, so only the mean of many is a prediction. A state's shares are as the DFT code divides it among the atoms, and another division would give other shares.", "zero_of_the_shifts": "The blank only adds HfO₂ to HfO₂, which should shift nothing, yet its vacuum step lies 0.26 ± 0.05 V from that of the stack with no layer, for an unknown cause. So the zero of these shifts is unsure by about that much, and those from the blank were mostly more negative than the measured ones.", "threshold_shift_of_all_cells_V": {"mean": -0.735, "standard_error": 0.08, "cells": 128, "mean_from_the_stack_with_no_layer": -0.47}, "r2SCAN": {"vacuum_step_hafnia_less_silica_eV": -0.523, "slab_gap_eV": 4.191, "highest_filled_state_shares": {"O": 0.95, "Si": 0.0, "Hf": 0.05, "Y": 0.0, "Ca": 0.0}, "lowest_empty_state_shares": {"O": 0.58, "Si": 0.08, "Hf": 0.06, "Y": 0.24, "Ca": 0.04}, "threshold_shift_V": -0.865, "largest_force_left_eV_per_angstrom": 0.081, "dopants": {"Ca": {"effective_coordination_number": 4.94, "oxygen_bond_angstrom": 2.351, "share_of_its_oxygens_on_Si": 0.37, "share_of_its_oxygens_on_Hf": 0.68}, "Y": {"effective_coordination_number": 4.64, "oxygen_bond_angstrom": 2.267, "share_of_its_oxygens_on_Si": 0.76, "share_of_its_oxygens_on_Hf": 0.24}}, "Si_O_Si_bridges": 41, "oxygens_on_one_Si": 14, "O_O_bonds": 0}, "structure_from_the_learned_potentials": {"cell_angstrom": [10.5, 10.5, 29.0], "elements": "O O O Si O O Si Si O O O O O O Si O O Si Si O O O Si O O Si Si Si Si O O O Si Si O O O O O O O O O Si O Si O O O O O O Si Si Si O Si O Si O Si O O Si O Si Si O O O O O O O Hf O O O Hf O O O Hf O O O O Hf Hf Hf O Hf Hf Hf O Hf Hf O Hf O Hf Hf O O O Hf Hf O O O O O Hf O O O Hf O O O Hf Hf O Hf O Hf Hf O O O O O O O O O Hf O O O O O O O O O Y O O O O Ca O O O Ca Y Ca Ca Y O Y", "tags": "001010111011001110000110000011110101011110001100110011000111111100001100212122211211121222112121112111212212211112122212222121111112221122221212111111111111111111", "positions_angstrom": [[1.993, 1.491, 8.894], [4.124, 2.274, 7.497], [8.292, 3.116, 14.592], [9.264, 4.665, 5.972], [8.614, 9.283, 10.328], [5.684, 2.677, 5.465], [4.632, 9.419, 9.464], [4.68, 1.215, 14.729], [9.806, 0.828, 15.056], [8.797, 4.752, 7.527], [9.869, 6.833, 13.365], [1.236, 8.243, 10.078], [2.145, 7.383, 7.957], [10.11, 0.345, 8.649], [7.127, 4.511, 11.167], [0.934, 9.633, 13.801], [3.525, 3.42, 9.768], [0.971, 0.713, 7.886], [4.201, 2.12, 5.891], [4.209, 0.537, 5.529], [8.827, 8.846, 5.982], [6.012, 5.028, 12.211], [8.671, 10.481, 9.207], [0.707, 1.694, 6.603], [6.186, 9.282, 5.962], [2.077, 8.446, 6.724], [9.853, 7.606, 6.292], [4.667, 9.713, 6.35], [7.305, 9.333, 11.3], [8.771, 8.971, 14.375], [7.185, 2.941, 11.721], [6.762, 4.442, 9.544], [0.854, 7.152, 8.921], [8.002, 1.552, 11.634], [7.365, 2.613, 7.596], [8.166, 1.266, 10.045], [4.688, 10.034, 7.938], [3.401, 10.044, 10.484], [2.263, 4.686, 12.955], [0.383, 5.809, 9.756], [7.368, 8.129, 12.392], [10.065, 7.369, 7.918], [2.804, 2.816, 5.318], [7.881, 3.848, 8.514], [6.024, 9.367, 10.284], [9.51, 2.174, 14.143], [1.689, 9.894, 7.329], [1.978, 3.761, 7.595], [9.187, 3.566, 9.521], [7.27, 6.673, 14.396], [3.549, 8.567, 6.049], [7.71, 10.076, 7.985], [2.754, 8.464, 10.624], [9.906, 4.684, 10.46], [2.926, 2.761, 8.464], [8.186, 3.61, 5.299], [1.425, 3.113, 6.21], [3.972, 7.915, 9.66], [10.168, 9.718, 14.839], [7.201, 0.225, 12.148], [8.451, 7.519, 13.635], [0.443, 3.026, 14.072], [4.798, 10.327, 13.792], [1.285, 3.406, 12.689], [9.304, 6.249, 5.556], [7.235, 2.443, 5.974], [7.643, 9.903, 6.375], [7.726, 0.898, 5.683], [8.571, 5.293, 11.248], [0.27, 3.866, 11.527], [0.268, 4.088, 5.639], [0.856, 7.983, 5.741], [8.337, 4.875, 23.648], [9.477, 8.443, 20.036], [1.793, 3.122, 23.272], [2.233, 7.534, 17.55], [8.335, 1.375, 23.644], [0.321, 10.123, 21.887], [9.708, 8.372, 22.173], [4.186, 1.377, 19.96], [5.41, 1.184, 16.14], [0.319, 3.124, 21.885], [5.389, 8.554, 18.295], [6.608, 3.051, 17.957], [9.438, 4.823, 20.053], [3.044, 10.13, 21.689], [4.198, 8.461, 20.018], [1.793, 10.123, 23.274], [1.794, 6.621, 23.268], [7.044, 6.622, 23.276], [6.95, 1.385, 19.75], [2.742, 3.174, 19.504], [4.46, 8.375, 22.171], [2.762, 10.235, 19.623], [3.088, 8.375, 23.64], [8.037, 10.112, 19.555], [8.446, 6.599, 19.586], [7.022, 8.102, 19.402], [7.04, 3.122, 23.273], [9.686, 6.811, 17.998], [5.486, 1.343, 18.224], [3.535, 6.505, 16.31], [0.645, 1.374, 23.7], [4.48, 6.544, 18.249], [3.088, 4.872, 23.639], [9.707, 1.373, 22.173], [8.086, 3.155, 19.479], [5.896, 8.376, 23.701], [5.569, 3.122, 21.882], [4.05, 10.138, 18.034], [9.424, 1.393, 20.079], [3.42, 7.539, 14.603], [0.161, 1.423, 18.458], [3.046, 6.624, 21.684], [9.306, 1.65, 12.583], [5.572, 6.624, 21.886], [4.455, 1.372, 22.173], [0.646, 4.876, 23.698], [7.067, 5.158, 19.164], [8.295, 10.123, 21.689], [7.043, 10.123, 23.273], [9.705, 4.873, 22.173], [8.338, 8.373, 23.646], [5.36, 4.622, 18.228], [0.647, 8.37, 23.699], [2.82, 6.786, 19.552], [0.23, 8.554, 18.199], [4.974, 2.647, 13.968], [5.01, 5.004, 16.125], [1.607, 1.471, 19.932], [9.362, 2.945, 17.993], [8.294, 6.623, 21.69], [0.322, 6.622, 21.879], [5.895, 4.873, 23.697], [6.623, 10.133, 18.042], [1.851, 5.058, 19.285], [4.458, 4.873, 22.169], [5.894, 1.372, 23.699], [3.041, 3.118, 21.686], [3.086, 1.374, 23.648], [4.305, 4.662, 20.011], [8.291, 3.126, 21.689], [1.608, 8.417, 19.794], [5.574, 10.124, 21.88], [4.037, 3.048, 17.926], [1.46, 10.332, 18.007], [2.611, 0.083, 12.862], [3.021, 1.091, 14.943], [9.436, 10.198, 18.123], [2.72, 8.178, 12.189], [1.478, 2.847, 17.75], [2.697, 3.217, 15.857], [5.144, 8.138, 16.332], [0.287, 8.938, 16.119], [1.984, 5.415, 15.719], [0.227, 4.792, 17.716], [6.507, 4.296, 14.396], [2.609, 9.649, 16.217], [4.09, 3.594, 11.79], [1.55, 6.688, 13.645], [2.218, 2.141, 12.308], [5.527, 8.267, 14.263]]}, "structure_after_r2SCAN": {"cell_angstrom": [10.5, 10.5, 29.0], "elements": "O O O Si O O Si Si O O O O O O Si O O Si Si O O O Si O O Si Si Si Si O O O Si Si O O O O O O O O O Si O Si O O O O O O Si Si Si O Si O Si O Si O O Si O Si Si O O O O O O O Hf O O O Hf O O O Hf O O O O Hf Hf Hf O Hf Hf Hf O Hf Hf O Hf O Hf Hf O O O Hf Hf O O O O O Hf O O O Hf O O O Hf Hf O Hf O Hf Hf O O O O O O O O O Hf O O O O O O O O O Y O O O O Ca O O O Ca Y Ca Ca Y O Y", "tags": "001010111011001110000110000011110101011110001100110011000111111100001100212122211211121222112121112111212212211112122212222121111112221122221212111111111111111111", "positions_angstrom": [[1.993, 1.491, 8.894], [4.124, 2.274, 7.497], [8.295, 3.371, 14.463], [9.264, 4.665, 5.972], [8.601, 9.356, 10.332], [5.684, 2.677, 5.465], [4.613, 9.466, 9.467], [4.695, 1.528, 14.582], [9.733, 1.066, 14.983], [8.797, 4.752, 7.527], [9.859, 7.019, 13.32], [1.212, 8.27, 10.056], [2.145, 7.383, 7.957], [10.11, 0.345, 8.649], [7.127, 4.627, 11.109], [0.852, 9.969, 13.592], [3.537, 3.453, 9.738], [0.971, 0.713, 7.886], [4.201, 2.12, 5.891], [4.209, 0.537, 5.529], [8.827, 8.846, 5.982], [6.044, 5.214, 12.14], [8.661, 10.528, 9.196], [0.707, 1.694, 6.603], [6.186, 9.282, 5.962], [2.077, 8.446, 6.724], [9.853, 7.606, 6.292], [4.667, 9.713, 6.35], [7.29, 9.457, 11.285], [8.776, 9.185, 14.302], [7.134, 3.053, 11.627], [6.768, 4.526, 9.486], [0.854, 7.152, 8.921], [7.976, 1.68, 11.577], [7.365, 2.613, 7.596], [8.139, 1.329, 9.996], [4.688, 10.034, 7.938], [3.361, 10.119, 10.418], [2.239, 4.899, 12.918], [0.419, 5.801, 9.714], [7.342, 8.266, 12.38], [10.065, 7.369, 7.918], [2.804, 2.816, 5.318], [7.881, 3.848, 8.514], [5.988, 9.473, 10.303], [9.492, 2.396, 14.053], [1.689, 9.894, 7.329], [1.978, 3.761, 7.595], [9.183, 3.575, 9.519], [7.279, 6.883, 14.398], [3.549, 8.567, 6.049], [7.71, 10.076, 7.985], [2.72, 8.544, 10.602], [9.902, 4.726, 10.421], [2.926, 2.761, 8.464], [8.186, 3.61, 5.299], [1.425, 3.113, 6.21], [3.963, 7.962, 9.685], [10.163, 9.99, 14.709], [7.202, 0.351, 12.123], [8.455, 7.712, 13.621], [0.444, 3.208, 14.013], [4.817, 10.621, 13.675], [1.304, 3.589, 12.657], [9.304, 6.249, 5.556], [7.235, 2.443, 5.974], [7.643, 9.903, 6.375], [7.726, 0.898, 5.683], [8.582, 5.383, 11.17], [0.273, 3.948, 11.49], [0.268, 4.088, 5.639], [0.856, 7.983, 5.741], [8.443, 5.295, 23.469], [9.575, 8.856, 19.856], [1.899, 3.542, 23.093], [2.303, 7.929, 17.422], [8.441, 1.795, 23.464], [0.427, 10.543, 21.707], [9.814, 8.792, 21.994], [4.284, 1.785, 19.781], [5.463, 1.571, 15.971], [0.425, 3.544, 21.705], [5.488, 8.956, 18.138], [6.704, 3.467, 17.763], [9.543, 5.238, 19.865], [3.15, 10.55, 21.509], [4.299, 8.873, 19.846], [1.9, 10.543, 23.095], [1.9, 7.041, 23.088], [7.15, 7.042, 23.096], [7.052, 1.808, 19.563], [2.844, 3.571, 19.343], [4.566, 8.795, 21.991], [2.857, 10.645, 19.454], [3.194, 8.795, 23.461], [8.135, 10.526, 19.376], [8.54, 7.006, 19.412], [7.126, 8.51, 19.22], [7.146, 3.542, 23.093], [9.778, 7.214, 17.825], [5.586, 1.753, 18.056], [3.58, 6.878, 16.208], [0.751, 1.794, 23.521], [4.561, 6.945, 18.105], [3.194, 5.292, 23.459], [9.813, 1.793, 21.993], [8.191, 3.575, 19.288], [6.002, 8.796, 23.521], [5.676, 3.542, 21.703], [4.142, 10.53, 17.862], [9.524, 1.809, 19.893], [3.404, 7.92, 14.532], [0.257, 1.824, 18.284], [3.152, 7.044, 21.505], [9.282, 1.833, 12.507], [5.678, 7.044, 21.706], [4.561, 1.792, 21.993], [0.753, 5.296, 23.519], [7.171, 5.575, 18.969], [8.401, 10.543, 21.51], [7.149, 10.543, 23.093], [9.812, 5.293, 21.994], [8.444, 8.793, 23.467], [5.45, 5.03, 18.075], [0.753, 8.79, 23.52], [2.908, 7.209, 19.41], [0.31, 8.95, 18.058], [4.955, 2.963, 13.822], [5.023, 5.365, 15.971], [1.702, 1.872, 19.761], [9.46, 3.347, 17.807], [8.4, 7.043, 21.511], [0.428, 7.042, 21.699], [6.001, 5.293, 23.518], [6.711, 10.539, 17.881], [1.973, 5.465, 19.122], [4.565, 5.293, 21.989], [6.0, 1.792, 23.52], [3.147, 3.538, 21.506], [3.192, 1.794, 23.469], [4.422, 5.053, 19.844], [8.398, 3.546, 21.509], [1.698, 8.833, 19.655], [5.68, 10.544, 21.7], [4.137, 3.446, 17.763], [1.546, 10.721, 17.839], [2.607, 0.316, 12.753], [3.046, 1.396, 14.82], [9.526, 10.601, 17.945], [2.694, 8.313, 12.164], [1.583, 3.246, 17.593], [2.83, 3.571, 15.746], [5.219, 8.492, 16.186], [0.371, 9.247, 15.958], [2.025, 5.772, 15.626], [0.33, 5.199, 17.565], [6.525, 4.567, 14.358], [2.693, 9.992, 16.094], [4.092, 3.84, 11.735], [1.536, 6.906, 13.641], [2.265, 2.363, 12.243], [5.535, 8.562, 14.134]]}, "run_times": ["melt and quench of 2 cells with the learned potential PET-MAD, 64 runs (162 atoms): 2,284 to 5,014 s each on 4 vCPUs (AMD EPYC, Intel Xeon).", "r²SCAN relaxation, 128 runs (162 atoms): 101 to 951 s each on 16 vCPUs (AMD EPYC, Intel Xeon).", "HSE06 single point, 4 runs (162 atoms): 421 to 576 s each on 16 vCPUs (AMD EPYC)."]}